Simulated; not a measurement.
{"formula": "BiMnO(PO4)", "space_group": "P2_1/c", "property": "electronic permittivity and Born charges", "method": {"name": "HSE06 perturbation theory, with the ions held, on the structure from r²SCAN+U (U = 1.7 eV on Mn), in its magnetic order", "program": "dft", "known_error": "In our tests of HSE06 on 15 magnetic insulators, beside four in which it gave no value or didn't finish, the electronic permittivity was typically 6% from the measured one, and no crystal's mean error was much over 10%, except in two compounds of Eu, whose values were 20 and 51% too high."}, "notes": ["The indices and the reflectance, at normal incidence, hold well below the gap and above the vibrations, and the polarisability is by Clausius and Mossotti's relation. A single permittivity is a mean over directions, and the single index and the reflectance follow from the mean electronic permittivity. The principal indices are listed lowest first, and the birefringence is their spread.", "Tensors have x along a and y in the plane of a and b, and a Born tensor is that of the atom at its site's listed position, with a row for each direction of the field. An element's sites are numbered in the structure's order.", "The structure's stability wasn't tested in HSE06.", "The values leave out spin–orbit coupling.", "The remaining notes are on the crystal's structure and ground state.", "In our tests on oxides of divalent Mn or Ni, the gap in r²SCAN with a U was mostly too narrow, by up to 1.8 eV.", "With spin–orbit coupling a gap in r²SCAN+U is usually too narrow, so it needn't be nearer the real one than the gap without.", "r²SCAN+U can choose the wrong magnetic order, or give one to a crystal that really has none."], "caution": "Some of these results are doubtful; see the notes after them.", "structure": {"cell": {"a": 5.37, "b": 11.371, "c": 7.634, "beta": 112.29}, "sites": [["Bi", "4e", 0.0643, 0.0969, 0.1861], ["Mn", "4e", 0.4432, 0.0896, 0.8119], ["P", "4e", 0.1867, 0.6501, 0.9795], ["O", "4e", 0.1198, 0.172, 0.5991], ["O", "4e", 0.2347, 0.0232, 0.9852], ["O", "4e", 0.27, 0.5783, 0.838], ["O", "4e", 0.2709, 0.5823, 0.1677], ["O", "4e", 0.3179, 0.727, 0.5078]], "relaxed_in": "r²SCAN+U (U = 1.7 eV on Mn)", "starting_structure": "a measured one from the Crystallography Open Database"}, "values": {"electronic_permittivity": 3.56, "refractive_index": 1.89, "principal_refractive_indices": [1.843, 1.905, 1.909], "birefringence": 0.066, "reflectance_below_the_gap": 0.094, "electronic_polarisability_Å3_per_formula_unit": 11.8, "electronic_permittivity_tensor": [[3.49, 0, -0.11], [0, 3.64, 0], [-0.11, 0, 3.54]], "born_charges_e": [{"site": "Bi", "mean": 3.99, "tensor": [[3.71, -0.4, -0.48], [-0.76, 4.43, -0.09], [-0.42, -0.13, 3.85]]}, {"site": "Mn", "mean": 2.54, "tensor": [[2.93, 0.22, 0.31], [0.17, 2.24, -0.03], [0.21, -0.08, 2.44]]}, {"site": "P", "mean": 3.78, "tensor": [[2.81, -0.1, -0.56], [-0.34, 4.36, 0.1], [-0.49, -0.14, 4.16]]}, {"site": "O1", "mean": -1.91, "tensor": [[-1.93, 0.12, -0.42], [0.01, -2.02, -0.2], [-0.42, -0.06, -1.77]]}, {"site": "O2", "mean": -2.13, "tensor": [[-2.39, 0.08, 0.44], [-0.07, -1.73, -0.61], [0.29, -0.67, -2.28]]}, {"site": "O3", "mean": -2.1, "tensor": [[-1.68, 0.18, 0.59], [0.3, -2.36, -1.02], [0.61, -1.2, -2.26]]}, {"site": "O4", "mean": -2.1, "tensor": [[-2.01, 0.02, 0.53], [-0.02, -1.7, 0.79], [0.65, 0.8, -2.61]]}, {"site": "O5", "mean": -2.06, "tensor": [[-1.44, 0.23, -0.41], [0.13, -3.21, 0], [-0.43, 0.02, -1.53]]}]}, "ground_state": {"method": "r²SCAN+U", "program": "dft", "energy_above_hull_meV_per_atom": 0, "magnetic_order": "antiferromagnetic"}, "notes_on_the_results": {"notes": ["The field's k-mesh was a little too coarse. So HSE06's response is corrected by half of the change that PBEsol+U shows from that mesh to a converged one, since HSE06's electronic permittivity changed by about that share in our tests. Uncorrected, the mean electronic permittivity is 3.53.", "The remaining notes are on the crystal's structure and ground state.", "The ground state's band edges weren't searched for again with spin–orbit coupling, so its gap with that may be too wide."]}, "run_times": {"this_property": ["HSE06 single point (64 atoms, 4 k-points, spin-polarised): 74 s on 16 vCPUs (AMD EPYC).", "HSE06 DFPT permittivity and Born charges with their ground state (64 atoms, 4 k-points, spin-polarised): 66 min on 32 vCPUs (AMD EPYC).", "PBEsol+U single point, 2 runs (64 atoms, spin-polarised): 18 s (12 k-points) and 46 s (48 k-points) on 16 vCPUs (AMD EPYC).", "PBEsol+U single point with band energies, 2 runs (64 atoms, 48 k-points, spin-polarised): 56 s (bands at 15 k-points) and 2.0 min (bands at 59 k-points) on 16 vCPUs (AMD EPYC).", "PBEsol+U DFPT permittivity and Born charges with their ground state (64 atoms, 4 k-points, spin-polarised): 10 min on 16 vCPUs (AMD EPYC).", "PBEsol+U DFPT permittivity and Born charges with their ground state (64 atoms, 12 k-points, 48-point k-mesh for the field's response in a reduced basis, spin-polarised): 18 min on 32 vCPUs (AMD EPYC).", "Together these used 49 vCPU-hours."]}}